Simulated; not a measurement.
{"formula": "ZnTiO3", "space_group": "R3c", "property": "quasiparticle band gap", "method": {"name": "G₀W₀ from r²SCAN with the DFT code's correction for the incomplete basis and the self-energy's off-diagonal terms, without phonons or spin–orbit coupling, but for the values that name the coupling", "program": "The DFT code, with the basis correction and the off-diagonal terms from", "known_error": "In our tests on 28 compounds of Ti, V or Cr, G₀W₀ from r²SCAN with the basis correction and the self-energy's diagonal alone missed 9 measured band gaps by 0.3 eV on average (by 6% in the median) and by 0.9 at worst, and was too wide in 7 and too narrow in 2. It lay from 0.27 eV below to 2.61 eV above the 19 measured optical gaps, which excitons can lower, and differed from them by 32% in the median. Spin–orbit coupling was included in 24 of those tests. This record also has the off-diagonal terms, which usually narrow the gaps of Zn's oxides. With them, we have no test against measurement on like compounds."}, "notes": ["For the gap with spin–orbit coupling, each band edge is moved as the coupling moves it in r²SCAN.", "Excitons absorb light below this gap: by some tens of meV in a covalent semiconductor, by up to several tenths of an eV in an oxide, and by 1 to 4 eV where molecular ions or separate groups, such as NO₂⁻ or VO₄³⁻, hold them.", "Coordinates of k are in the reciprocal axes of the conventional cell.", "The remaining notes are on the crystal's structure and ground state.", "A real form can lie above another if it is made at high pressure or temperature. DFT can also misrank two forms, as r²SCAN puts rutile above anatase, and hcp Co above bcc."], "structure": {"cell": {"a": 5.083, "c": 13.752}, "sites": [["Zn", "6a", 0, 0, 0], ["Ti", "6a", 0, 0, 0.2204], ["O", "18b", 0.0429, 0.3434, 0.2829]], "relaxed_in": "r²SCAN", "starting_structure": "a calculated one from the Materials Project"}, "values": {"band_gap_eV": 4.75, "gap_type": "indirect, but nearly direct", "valence_top_at": "Γ", "conduction_bottom_at": "near k = (0.25, 0.37, 1)", "least_direct_gap_eV": 4.8, "least_direct_gap_at": "Γ", "numerical_error_eV": 0.25, "quasiparticle_weight_at_valence_top": 0.75, "quasiparticle_weight_at_conduction_bottom": 0.73, "gap_between_the_same_states_in_r²SCAN_eV": 3.28, "gap_between_the_same_states_with_bare_exchange_eV": 16.5, "band_gap_with_spin_orbit_eV": 4.73, "least_direct_gap_with_spin_orbit_eV": 4.79}, "measured": ["Measured on ZnTiO3 (R-3): band gap 3.06 eV.", "Measured on ZnTiO3 (R-3): band gap 3.1 eV."], "ground_state": {"method": "r²SCAN", "program": "dft", "energy_above_hull_meV_per_atom": 35, "band_gap_eV": 3.28, "magnetic_order": "none"}, "notes_on_the_results": {"notes": ["Other k-points, in another valley or along a flat band, lie so near an edge in energy that whether the gap is direct is too close to tell. Taken at face value, the conduction band is 0.05 eV higher at Γ than at a point near k = (0.25, 0.37, 1).", "On 64 k-points, with the screening and the empty bands cut off at 100 eV, G₀W₀'s gap is an unconverged 4.93 eV between the two states that form the edges with the basis correction, but before the bands mix. Extrapolating the mesh, from 27 and 64 points, changes that by 0.00 eV. The DFT code's own correction for the incomplete basis, taken from two further runs on that finer mesh, one without it and one with it and with the program's own choice of bands and screening cutoff, changes it by −0.07 eV. The self-energy's off-diagonal terms, which let the bands mix, are from one more run on that mesh, and change the gap by −0.11 eV. An edge lies between the mesh's points, where the correction is interpolated. The numerical error is about ±0.25 eV, mostly from the basis. The basis's share of that error isn't measured for this crystal, but is taken as 40% of the correction, and at least 0.25 eV. That of the mixing isn't estimated, and is left out.", "Where r²SCAN mixes Zn's filled 3d levels into the valence top, the off-diagonal terms can undo part of that and raise the top, though no second code has checked by how much.", "The weights Z, the gaps between the same states and any remark on the bands' order are for the states before they mix.", "The compact d levels of Ti and Zn converge very slowly with the basis in GW, so where they form a band edge, the gap rests on the DFT code's correction for that basis, and may be off by a few tenths of an eV. Its accuracy isn't established for Ti and Zn, where the error may be larger.", "Spin–orbit coupling changes r²SCAN's gap by under 0.02 eV.", "The quasiparticle equation is linearised, but for the off-diagonal terms' effect, which is the difference between its roots with and without them. The weights Z are from the runs without the basis correction.", "The DFT code gives the quasiparticle levels and their correction for the basis, and our own scripts extrapolate them in k-points and interpolate them onto a denser mesh of k-points.", "The remaining notes are on the crystal's structure and ground state.", "Another structure of this formula, one from the Materials Project in space group R-3, lies 26 meV per atom below the crystal."]}, "run_times": {"this_property": ["G₀W₀@r²SCAN quasiparticle energies with their ground state, 2 runs (10 atoms, 275 bands, 100 eV screening cutoff): 9 s (3×3×3 k-mesh) and 25 s (4×4×4 k-mesh) on 4 vCPUs (AMD EPYC).", "r²SCAN single point with band energies, 2 runs (10 atoms, 108 k-points): 6 s (bands at 5 k-points) and 11 s (bands at 1 k-point) on 4 vCPUs (Intel Xeon).", "G₀W₀@r²SCAN quasiparticle energies without the basis correction, with their ground state (10 atoms, 4×4×4 k-mesh, 275 bands, 100 eV screening cutoff): 35 s on 4 vCPUs (Intel Xeon).", "G₀W₀@r²SCAN quasiparticle energies with the basis correction, with their ground state (10 atoms, 4×4×4 k-mesh, 212 bands, 101 eV screening cutoff): 42 s on 4 vCPUs (Intel Xeon).", "G₀W₀@r²SCAN quasiparticle energies with the basis correction and off-diagonal terms, with their ground state (10 atoms, 4×4×4 k-mesh, 212 bands, 101 eV screening cutoff): 88 s on 4 vCPUs (Intel Xeon).", "r²SCAN+SOC single point with band energies (10 atoms, 108 k-points, with a search for the band edges over many further k-points): 12 s on 16 vCPUs (AMD EPYC).", "Together these used 18 vCPU-minutes."]}}